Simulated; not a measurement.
{"formula": "V4C3As", "space_group": "P6_3/mmc", "property": "orbital make-up of the electronic states", "method": {"name": "r²SCAN, with Löwdin's projections of the states", "program": "our DFT code", "known_error": "In our tests on 61 crystals, our DFT code and VASP agreed within 0.05 eV on a centre and 1 point on a share nine times in ten, but another choice of orbitals often changes a share by 10 to 60% of itself, and typically moves a centre by 0.1 eV, or by 0.3 for an early metal's d and 0.7 for a metal's p."}, "notes": ["Our DFT code projects the states on free atoms' orbitals, made orthogonal by Löwdin's method, and our own script averages over energy, so counts and shares are approximate.", "A shell's centre is the mean energy of the middle 80% of its filled states, over all its element's atoms, and its marks are the means around their 10% and 90% points. Its count includes its share of the bonds, so a formally empty shell has one too.", "Energies are from the Fermi level, and states are counted down to −17 eV. A shell may have gaps between its marks, so its centre is a mean and needn't be a level. Weight in a distant band can pull a mark far out, and the centre too.", "Densities of states are of both spins, and are converged to about 5%, except beside narrow peaks and in dips. Those at the Fermi level are averaged over about 0.1 eV, so beside a steep edge they take in its tail.", "The rest of the states lies in shells that aren't named, such as most elements' outer s, or in no orbital, as between the atoms. Most metals' empty p shells aren't projected on, so their neighbours' counts and shares take in part of that weight."], "structure": {"cell": {"a": 2.995, "c": 21.177}, "sites": [["V", "4e", 0, 0, 0.1624], ["V", "4f", "1/3", "2/3", 0.0576], ["C", "2a", 0, 0, 0], ["C", "4f", "1/3", "2/3", 0.6131], ["As", "2c", "1/3", "2/3", 0.25]], "relaxed_in": "r²SCAN", "starting_structure": "a calculated one from the Open Quantum Materials Database"}, "values": {"filled_shells": {"V 3d": {"electrons_per_atom": 3.8, "centre_eV": -3.26, "lower_mark_eV": -7.8, "upper_mark_eV": -0.4}, "C 2p": {"electrons_per_atom": 3.3, "centre_eV": -4.51, "lower_mark_eV": -6.3, "upper_mark_eV": -2.4}, "As 4s": {"electrons_per_atom": 1.6, "centre_eV": -12.02, "lower_mark_eV": -14.3, "upper_mark_eV": -7.3}, "As 4p": {"electrons_per_atom": 3.6, "centre_eV": -4.49, "lower_mark_eV": null, "upper_mark_eV": -1.3}}, "states_at_the_fermi_level_per_eV_per_atom": 0.58, "mean_states_per_eV_per_atom_in_ranges_from_the_fermi_level": {"−1.5 to 0 eV": 0.44, "−0.3 to 0 eV": 0.6, "0 to 0.3 eV": 0.45, "0 to 1.5 eV": 0.92}, "shares_at_the_fermi_level_percent": {"V 3d": 85, "C 2p": 7, "As 4p": 5, "As 4s": 1, "the rest": 2}, "states_at_the_fermi_level_per_eV_per_atom_of_its_element": {"V 3d": 0.99, "C 2p": 0.11, "As 4s": 0.039, "As 4p": 0.24}}, "ground_state": {"method": "r²SCAN", "program": "our DFT code", "energy_above_hull_meV_per_atom": 66, "magnetic_order": "none"}, "notes_on_the_results": {"notes": ["Part of As 4p lies far down, among the s bands, which pull its lower mark down to −8.0 eV, so that isn't given as a value.", "Within 1.5 eV of the Fermi level the density of states, per eV and atom and averaged over about 0.1 eV, is highest (1.41) at +1.25 eV. Within 1.5 eV of the Fermi level it is lowest (0.19) at the lower end of that range."]}, "run_times": {"this_property": ["Our DFT code, r²SCAN single point with density of states (16 atoms, 588 k-points, 2,500-point k-mesh for the density of states): 41 s on 16 vCPUs (Intel Xeon)."]}}